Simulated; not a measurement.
{"formula": "Sr3Ac2UP6", "space_group": "C2/m", "property": "spin–orbit splittings at the band edges", "method": {"name": "r²SCAN with spin–orbit coupling", "program": "dft", "known_error": "In our tests on 11 semiconductors with no atom heavier than tellurium, r²SCAN's split-off energies were typically 5% under the measured ones (in Carrier and Wei, arXiv:cond-mat/0403409), while its gaps are usually too narrow, and its spin splittings have had only one test against measurement (Sakano et al., arXiv:1205.3005)."}, "notes": ["The bands, and so the gap, were made self-consistent with spin–orbit coupling, with no atom moved.", "The crystal has an inversion, which with time reversal keeps every level twofold, so no band's spins are split.", "Coordinates of k are in the reciprocal axes of the conventional cell.", "The remaining notes are on the crystal's structure and ground state.", "With spin–orbit coupling a gap in r²SCAN+rVV10 is usually too narrow, so it needn't be nearer the real one than the gap without."], "caution": "The crystal's structure or ground state is in some doubt; see the notes after the results.", "values": {"r²SCAN_gap_without_the_coupling_eV": 0.74, "r²SCAN_gap_with_the_coupling_eV": 0.62, "valence_top_at": "zone-boundary point k = (0, 1, 0.5)", "conduction_bottom_at": "zone-boundary point k = (0, 0, 0.5)", "valence_spin_splitting_meV": 0, "valence_spin_splitting_coefficient_α_eV_Å": 0, "conduction_spin_splitting_meV": 0, "conduction_spin_splitting_coefficient_α_eV_Å": 0}, "structure": {"cell": {"a": 7.491, "b": 12.955, "c": 7.444, "beta": 109.82}, "sites": [["Sr", "2a", 0, 0, 0], ["Sr", "4g", 0, 0.3307, 0], ["Ac", "4h", 0, 0.1664, 0.5], ["U", "2d", 0, 0.5, 0.5], ["P", "4i", 0.2789, 0, 0.7219], ["P", "8j", 0.2252, 0.3504, 0.7271]], "relaxed_in": "r²SCAN+rVV10", "starting_structure": "a calculated one from the Alexandria database"}, "ground_state": {"method": "r²SCAN+rVV10", "program": "dft", "energy_above_hull_meV_per_atom": 54, "magnetic_order": "none"}, "notes_on_the_results": {"notes": ["Without the coupling, neither edge is a threefold level that lies clear of the other bands, so no split-off energy is given.", "The remaining notes are on the crystal's structure and ground state.", "At its size, the gap in r²SCAN+rVV10 is typically 20 to 40% too narrow, by our tests, and can be under half the real one."]}, "run_times": {"this_property": ["r²SCAN single point, 2 runs (12 atoms): 30 s (3×3×3 k-mesh) and 61 s (5×5×5 k-mesh) on 4 vCPUs (Intel Xeon).", "r²SCAN single point with band energies, 2 runs (12 atoms, 80 k-points): 26 s (bands at 69 k-points) and 31 s (bands at 138 k-points) on 16 vCPUs (Intel Xeon).", "r²SCAN+SOC single point with band energies (12 atoms, 60 k-points, with a search for the band edges over many further k-points): 7.6 min on 16 vCPUs (Intel Xeon).", "Together these used 2.4 vCPU-hours."]}}